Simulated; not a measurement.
{"formula": "Mg3Pt2AuGa3", "space_group": "P-62m", "property": "plasma frequency and Fermi velocity", "method": {"name": "r²SCAN", "program": "The DFT code and BoltzTraP2 26.3.1", "known_error": "In our tests on 28 metals, its plasma frequencies missed the measured ones by 13% in the median and were mostly too high, most of all in the magnets Fe and FeSn, at 1.7 and 2.6 times the measured."}, "notes": ["BoltzTraP2 interpolated the bands from 740 irreducible k-points. The sums over the Fermi surface are at 300 K, without spin–orbit coupling. The plasma frequency is Drude's, unscreened. All electrons are taken to have one mean free path λ, which isn't calculated. Correlations that make electrons heavier are left out."], "values": {"plasma_frequency_eV": 5.35, "rms_fermi_velocity_1e5_m_per_s": 7.8, "resistivity_times_mean_free_path_1e-16_ohm_m2": 14.8, "lowest_plasma_frequency_eV": 5.0, "highest_plasma_frequency_eV": 5.52, "resistivity_times_mean_free_path_along_best_axis_1e-16_ohm_m2": 14.6, "resistivity_times_mean_free_path_along_worst_axis_1e-16_ohm_m2": 15.4}, "structure": {"cell": {"a": 7.215, "c": 3.375}, "sites": [["Mg", "3f", 0.3874, 0, 0], ["Pt", "2d", "1/3", "2/3", 0.5], ["Au", "1a", 0, 0, 0], ["Ga", "3g", 0.7102, 0, 0.5]], "relaxed_in": "r²SCAN", "starting_structure": "a calculated one from the Open Quantum Materials Database"}, "ground_state": {"method": "r²SCAN", "program": "dft", "energy_above_hull_meV_per_atom": 52, "magnetic_order": "none"}, "notes_on_the_results": {"notes": ["The plasma frequency is 5.52 eV in the ab plane and 5.00 along c, with a root mean square of 5.35. On their own k-mesh, these sums have 0.30 states per eV and atom at the Fermi level.", "The resistivity times λ is 14.6 × 10⁻¹⁶ Ω m² in the ab plane and 15.4 along c, with a harmonic mean of 14.8."]}, "run_times": {"this_property": ["r²SCAN single point with band energies, 2 runs (9 atoms, 432 k-points): 28 s (bands at 64 k-points) and 36 s (bands at 120 k-points) on 4 vCPUs (AMD EPYC).", "r²SCAN single point with band energies, 5 runs (9 atoms, 432 k-points): from 13 s (bands at 294 k-points) to 27 s (bands at 740 k-points) on 16 vCPUs (AMD EPYC), summing to 93 s.", "BoltzTraP2, band interpolation and Boltzmann transport, 4 runs (9 atoms, 6 bands): from 25 s (64 irreducible k-points) to 33 s (740 irreducible k-points) on 4 vCPUs (AMD EPYC), summing to 1.8 min.", "Together these used 36 vCPU-minutes."]}}